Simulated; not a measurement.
{"formula": "Ba3Ge2N2", "space_group": "P2_1/m", "property": "surface energy and work function", "of": {"face": "(0 0 1)", "terminations": ["BaGe, with BaGe at 1.05 Å beneath it as cut", "N, with Ba at 1.39 Å beneath it as cut"]}, "method": {"name": "r²SCAN+rVV10 on a slab", "program": "dft", "known_error": "In our r²SCAN tests, work functions were 0.2 eV too low on average and up to 0.7 (37 faces of 16 crystals), and five elements' mean surface energies within 21% of measurement; compounds' are untested."}, "notes": ["The surface stress is rough: in our test on one face of a metal, it went from 0.8 to 1.9 N/m with the mesh and the thickness.", "The cut breaks 12.9 Ba–Ge (3.39 to 3.68 Å) and 7.8 Ba–N (2.65 to 2.79 Å) bonds per nm², for the two new faces together.", "The slab's two sides differ, so its energy and stress are their means, and any pair of numbers is in the order of the terminations.", "The slab is bare and stoichiometric. A learned potential (PET-OMat) chose its cut and starting positions, from which r²SCAN+rVV10 relaxed it, with its middle held. A reconstruction may have been missed, and no other thickness was tried."], "structure": {"cell": {"a": 9.628, "b": 4.016, "c": 10.111, "beta": 113.67}, "sites": [["Ba", "2e", 0.0284, 0.25, 0.1738], ["Ba", "2e", 0.6158, 0.25, 0.8571], ["Ba", "2e", 0.8129, 0.25, 0.4414], ["Ge", "2e", 0.2469, 0.25, 0.8468], ["Ge", "2e", 0.4222, 0.25, 0.4453], ["N", "2e", 0.0702, 0.25, 0.6756], ["N", "2e", 0.1809, 0.25, -0.0016]], "relaxed_in": "r²SCAN+rVV10", "starting_structure": "a measured one from the Crystallography Open Database", "slab": {"atoms": 28, "thickness_A": 18.5, "surface_cell": {"a": 4.02, "b": 9.63, "gamma": 90.0}}}, "values": {"mean_surface_energy_J_per_m2": 1.1, "work_function_eV": [2.8, 3.12], "mean_tensile_surface_stress_averaged_over_directions_N_per_m": -0.3, "outer_atoms_move_out_from_slab_middle_A": [{"Ba": -0.12, "Ge": -0.32}, {"N": -0.3}]}, "ground_state": {"method": "r²SCAN+rVV10", "program": "dft", "energy_above_hull_meV_per_atom": 0, "magnetic_order": "none"}, "notes_on_the_results": {"notes": ["Another cut of this face gives 1.03 J/m², as the mean of its two sides.", "Another cut of this face gives 0.91 J/m²."]}, "run_times": {"this_property": ["The learned potential PET-OMat, first guess at the structure, which DFT may not use (14 atoms): 10 s on 4 vCPUs (AMD EPYC).", "The learned potential PET-OMat, screening and relaxations of candidate slabs, 3 runs (at most 112 atoms): from 84 s (1 face) to 6.7 min (16 faces) on 16 vCPUs (AMD EPYC), summing to 10 min.", "r²SCAN+rVV10 relaxation in a fixed cell, 5 runs (cell with vacuum): from 13 min (28 atoms, 36 k-points, 7 steps) to 36 min (56 atoms, 20 k-points, 6 steps) on 16 vCPUs, summing to 1.8 h.", "r²SCAN+rVV10 single point, 9 runs: from 42 s (14 atoms, 588 k-points) to 10 min (56 atoms, 42 k-points, cell with vacuum) on 16 vCPUs, summing to 29 min.", "Together these used 39 vCPU-hours.", "These runs were for 5 cuts of its faces together."]}}